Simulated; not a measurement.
{"formula": "Ta2Co2Au", "space_group": "P4/mbm", "property": "magnetic moments under pressure", "method": {"name": "r²SCAN, from cells of slightly less and more volume with the shape and atoms relaxed, at 0 K", "program": "dft", "known_error": "In our tests of r²SCAN on three strongly magnetic metals, the net moment's fall with pressure was within 12% of the measured one in two of them, but three times too small in YFe₂, and in 29 crystals whose d ln m/d ln V was 1 or more, another meta-GGA found no magnetic order in half, and typically differed by a factor of two in the rest."}, "notes": ["The values leave out spin–orbit coupling.", "The remaining notes are on the crystal's structure and ground state.", "r²SCAN puts the magnetic metals Cr, Fe and Co too low in energy beside many of their compounds, so one that has been made can seem unstable, most of all where that element is among its competing phases.", "r²SCAN can give a metal moments that are too large, or that the real one lacks, and can choose the wrong order."], "structure": {"cell": {"a": 6.954, "c": 3.022}, "sites": [["Ta", "4g", 0.1667, 0.6667, 0], ["Co", "4h", 0.3697, 0.8697, 0.5], ["Au", "2b", 0, 0, 0.5]], "relaxed_in": "r²SCAN", "starting_structure": "a calculated one from the Open Quantum Materials Database"}, "values": {"log_moment_slope_with_log_volume": 3.9, "hydrostatic_bulk_modulus_GPa": 212}, "ground_state": {"method": "r²SCAN", "program": "dft", "energy_above_hull_meV_per_atom": 31, "magnetic_order": "antiferromagnetic"}, "notes_on_the_results": {"notes": ["With 2% less and more volume (steps of 0.02 in ln V), and the shape and atoms relaxed, in the same magnetic order, the pressure changes by +4.46 and −4.03 GPa, which is a bulk modulus of 212 GPa. Each 1% of volume changes a by 0.35% and c by 0.31%.", "The integral of the spin density's size, which is 0.46 μB per atom, changes by −7.73% when squeezed and by +7.87% when stretched, so d ln m/d ln V is 3.90."]}, "run_times": {"this_property": ["r²SCAN relaxation in a fixed cell, 5 runs (10 atoms, 550 k-points, spin-polarised): from 19 s (1 step) to 39 s (4 steps) on 16 vCPUs (AMD EPYC), summing to 2.3 min."]}}